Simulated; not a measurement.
{"fragment": "H", "formula": "H", "covered_by": "(Cp)*, 2 in the cell, or 1.3 a nm²", "abbreviations": {"Cp": "cyclopentadienyl, C5H5"}, "face": "Ru(0001)", "about": "Part of a network of reactions for the thermal atomic layer deposition of Ru on itself. The slab was cut from the crystal at rev-vdW-DF2's lattice (a = 2.711, c = 4.276 Å), and is 6.4 Å thick, with its lowest 50% of atoms held. In rev-vdW-DF2's tests of this slab with Cl, CO and an adatom, a finer k-mesh than the energies' moved an energy of adsorption by up to 0.01 eV (0.5%), a wider cell (where the site was the same) by 0.01 eV (0.6%), and more held layers by 0.07 eV (3.3%), where the percentages are of those energies' mean size.", "method": "Plane-wave PAW DFT in our DFT code. rev-vdW-DF2 made the structures and vibrations, from starts that learned potentials proposed, and r²SCAN+rVV10, optB88-vdW and RPBE are single points on those structures. optB88-vdW is close kin to rev-vdW-DF2, so their agreement shows little. RPBE has no dispersion, so it binds large fragments too weakly, to the slab and to each other. A star marks what is adsorbed. Energies are electronic, with no zero-point energy unless they say so. PET-MAD ran with D3 dispersion. The slab is Ru100, with its lowest 50 atoms held, in a cell of 1.59 nm² by 22.5 Å, with a dipole correction. Its k-mesh is 2×2 shifted for structures and 3×3 shifted for energies, which are extrapolated from a Gaussian smearing of 0.2 eV. Each energy had a search for lower electronic states. rev-vdW-DF2's also tested for a magnet, and the other methods have spin only where it found one. In a bond or a structure the slab's atoms are marked (s) and the layer's (l), and z is from the slab's highest atom under the layer alone. Atoms count as bonded within 1.22 times the sum of their covalent radii plus 0.1 Å, and hollows of different stacking aren't told apart. Wavenumbers are with the slab held still, so by the reduced mass the stretch of a bond to one of its atoms is too low, by up to about half where that atom is much the lighter. The layer is held still too, so the stretch of a heavy atom's bond to one of its light atoms can be several times too low. The layer's copies are spectators, and whatever the equation names is added to them. Every structure has that same count, which stay whole on the slab but are arranged anew, and its energy is taken against the layer alone, as its own search arranged it, which needn't be the lowest way. What is added can squeeze the spectators into the rest of a small cell, which can cost more than on a wide face at this coverage. Only a metal atom that is added, bare or in a complex, may bond to spectators, and not if one of its ligands is their like. Any other bond to one counts as another species, and so as another step. Whether such a layer would form, or last at a process's temperature, isn't tested here.", "the_layer_alone_in_rev-vdW-DF2": {"copies_by_their_bonds": {"C to 1 Ru (×5)": 2}}, "known_errors": ["Against 9 binding energies of H, O and small molecules on Ru, Rh and Ir, derived from measurements, the mean absolute error was 0.33 eV (29% of the mean size) in rev-vdW-DF2, 0.49 (43%) in r²SCAN+rVV10, 0.33 (29%) in optB88-vdW and 0.29 (25%) in RPBE. In rev-vdW-DF2, all of them were too strong. RPBE's error is mostly that of NH₃ and two alkanes, which it binds too weakly or not at all. In rev-vdW-DF2, 7 differences between them of over 0.2 eV (0.61 on average) were 25% off, and 100% had the right sign. So rev-vdW-DF2 missed our pass mark (0.2 eV and 25%, with differences under 50% off and 85% right in sign). Trends between faces are barely tested. No measured case had a halogen, a precursor or a large ligand, or was on Mo or a compound.", "That check is of clean faces. Among spectators only two values were checked, water's binding among O on Ru and CO's barrier to burning among O on Rh (with 0.44 of a layer, against the measured 0.5), and the mean absolute error was 0.18 eV (20% of the mean size) in rev-vdW-DF2, 0.33 (37%) in r²SCAN+rVV10, 0.18 (21%) in optB88-vdW and 0.27 (30%) in RPBE. These are too few for a pass.", "A lower arrangement may exist. A fragment that is no step's reactant has seldom had such a start.", "Of 161 random states and tops on covered faces, a search twice as long from another seed found one lower by over 0.1 eV for 29 (18%), by 1.12 eV at most, and only a higher one for 25. It found one for 1 of the 2 that had none.", "In 14 random cases with no spin in the narrower cells, VASP's r²SCAN+rVV10 gave the saddles' heights over their two ends within 0.008 eV of this program's on average (1.0% of their mean size), and 0.04 eV at worst."], "search": "The learned potential PET-MAD relaxed 56 starts, and then 32 changes to the lowest. Another learned potential relaxed the lowest again. DFT relaxed 4 of the proposed structures.", "reaction": "0.5 H2(g) → H*", "its_energy_eV": {"covered": {"rev-vdW-DF2": -0.61, "r²SCAN+rVV10": -0.71, "optB88-vdW": -0.55, "RPBE": -0.46, "range": "0.25 eV, 43% of their mean size (0.16 eV without RPBE)", "signs": "agree"}, "clean": {"rev-vdW-DF2": -0.62, "r²SCAN+rVV10": -0.73, "optB88-vdW": -0.56, "RPBE": -0.47}}, "rise_from_the_clean_face_eV": {"rev-vdW-DF2": 0.01, "r²SCAN+rVV10": 0.02, "optB88-vdW": 0.01, "RPBE": 0.01, "range": "0.01 eV, of values near zero (0.01 eV without RPBE)", "signs": "too near zero to tell"}, "in_rev-vdW-DF2": {"bonded": "H to 3 Ru", "bonded_on_the_clean_face": "H to 3 Ru", "bonds_to_the_slab_Å": {"H1–Ru(s)": [1.9, 1.91, 1.91]}, "bader_charge_e": -0.27, "work_function_eV": {"the_layer_alone": 4.33, "with_it": 4.32}, "wavenumbers_cm-1": "772 777 1095", "to_the_nearest_spectators_Å": ["H1–H(l) 3.69", "H1–H(l) 5.09"], "structure_Å": "H1 0.00 0.00 1.01; Ru(s) 1.36 0.76 -0.08; Ru(s) 0.00 -1.58 -0.07; Ru(s) -1.36 0.80 -0.07; H(l) 0.99 3.29 2.36; H(l) 3.56 -3.29 2.55"}, "notes": ["Some of the clean face's values are from a cell of another width."], "run_times": ["a search for a fragment's layers with the learned potential PET-MAD (180 atoms): 3,117 s on 16 vCPUs (AMD EPYC).", "anneals by molecular dynamics, and relaxations with a learned potential, and not DFT (120 atoms): 111 s on one shared H100.", "relaxations with a learned potential, and not DFT, 2 runs (120 to 121 atoms): 1 to 2 s each on one shared H100.", "rev-vdW-DF2 relaxation of a slab in our DFT code, 8 runs (120 to 121 atoms): 354 to 2,253 s each on 16 vCPUs (AMD EPYC, Intel Xeon).", "rev-vdW-DF2 single point on a slab in our DFT code, with a search for lower electronic states, 4 runs (120 to 121 atoms): 217 to 1,551 s each on 16 vCPUs (AMD EPYC, Intel Xeon).", "a search for a fragment's poses with the learned potential PET-MAD (101 atoms): 45 s on 16 vCPUs (AMD EPYC).", "a search for a fragment's poses among spectators with the learned potential PET-MAD (121 atoms): 267 s on 16 vCPUs (Intel Xeon).", "r²SCAN+rVV10 single point on a slab in our DFT code, with a search for lower electronic states, 2 runs (120 to 121 atoms): 350 to 756 s each on 16 vCPUs (AMD EPYC, Intel Xeon).", "optB88-vdW single point on a slab in our DFT code, with a search for lower electronic states, 2 runs (120 to 121 atoms): 92 to 198 s each on 16 vCPUs (AMD EPYC, Intel Xeon).", "RPBE single point on a slab in our DFT code, with a search for lower electronic states, 2 runs (120 to 121 atoms): 87 to 143 s each on 16 vCPUs (AMD EPYC, Intel Xeon).", "rev-vdW-DF2 force constants of an adsorbate by finite differences in our DFT code (121 atoms): 637 s on 16 vCPUs (Intel Xeon)."]}